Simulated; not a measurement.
{"formula": "CaSiO3", "space_group": "C2/m", "property": "band gap under pressure", "method": {"name": "r²SCAN, from cells of slightly less and more volume with the shape and atoms relaxed, at 0 K", "program": "dft", "known_error": "In our tests of r²SCAN on nine mostly stiff crystals without moments, the gap's dE/d ln V was on average 1.0 eV from the measured one and its dE/dP 7 meV per GPa, though a soft crystal's error per GPa can be many times that."}, "notes": ["The remaining notes are on the crystal's structure and ground state.", "The gap in r²SCAN is typically 20 to 30% too narrow, by our tests."], "caution": "Some of these results are doubtful; see the notes after them.", "structure": {"cell": {"a": 10.555, "b": 8.071, "c": 8.883, "beta": 106.05}, "sites": [["Ca", "4g", 0, 0.2379, 0], ["Ca", "4i", 0.1684, 0, 0.3292], ["Ca", "4i", 0.4639, 0, 0.6546], ["Si", "4i", 0.2645, 0, 0.9749], ["Si", "8j", 0.1289, 0.181, 0.6888], ["O", "4i", 0.1447, 0, 0.0526], ["O", "4i", 0.1379, 0, 0.5984], ["O", "4i", 0.4105, 0, 0.0892], ["O", "8j", 0.0062, 0.1985, 0.2626], ["O", "8j", 0.1466, 0.3355, 0.5854], ["O", "8j", 0.2456, 0.3398, 0.1488]], "relaxed_in": "r²SCAN", "starting_structure": "a calculated one from the Open Quantum Materials Database"}, "values": {"gap_slope_with_pressure_meV_per_GPa": null, "gap_slope_with_log_volume_eV": null, "least_direct_gap_slope_with_log_volume_eV": null, "hydrostatic_bulk_modulus_GPa": 84.9}, "measured": ["Measured on CaSiO3 (perovskite, Pm-3m): bulk modulus 232 GPa (298 K, isothermal).", "Measured on CaSiO3 (perovskite, Pm-3m): bulk modulus 236 GPa (X-ray diffraction compression).", "Measured on CaSiO3 (cubic perovskite, Pm-3m): bulk modulus 232 GPa (extrapolated to zero pressure, with K' = 4.8, multiple-anvil P-V-T)."], "ground_state": {"method": "r²SCAN", "program": "dft", "energy_above_hull_meV_per_atom": 32, "band_gap_eV": 5.63, "magnetic_order": "none"}, "notes_on_the_results": {"notes": ["With 2% less and more volume (steps of 0.02 in ln V), and the shape and atoms relaxed, the pressure changes by +1.83 and −1.57 GPa, which is a bulk modulus of 84.9 GPa. Each 1% of volume changes a by 0.43%, b by 0.21% and c by 0.40%, and the angles too.", "The r²SCAN gap changes by +67 meV when squeezed and by −81 meV when stretched. Those make no single slope. The squeezed side alone gives a dE/d ln V of −3.37 eV and the stretched side −4.06, and neither counts as a result.", "The least direct gap changes by +103 meV when squeezed and by −93 meV when stretched. Those make no single slope. The squeezed side alone gives a dE/d ln V of −5.15 eV and the stretched side −4.65, and neither counts as a result.", "The remaining notes are on the crystal's structure and ground state.", "The crystal lies 32 meV per atom above another structure of this formula, a measured one (COD 9005777) in space group P-1."]}, "run_times": {"this_property": ["r²SCAN relaxation in a fixed cell, 9 runs (30 atoms, 147 k-points): from 35 s to 60 s (both of those: 4 steps) on 16 vCPUs (Intel Xeon), summing to 7.3 min.", "r²SCAN single point with band energies, 3 runs (30 atoms, 30 k-points): from 14 s to 17 s (both of those: bands at 28 k-points) on 16 vCPUs (Intel Xeon), summing to 46 s.", "Together these used 2.1 vCPU-hours."]}}